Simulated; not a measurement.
{"title": "Selective deposition: Hf(NMe₂)₄ [tetrakis(dimethylamido)hafnium] on a layer of the inhibitor hexyne [3-hexyne] on amorphous Ta₂O₅ with 4.7 OH per nm²", "layer": {"each_molecule_binds_by": "hexyne + H* → C₆H₁₁*", "molecules_in_the_full_cell": 4, "molecules_per_nm2": 3.1, "note": "The layer is taken as given here, whether or not it would form and last at a process's temperature."}, "notation": "A star marks what is bound to the surface, and an inhibitor's group is written as its formula in square brackets.", "series": [{"series": "Selective deposition: Hf(NMe₂)₄ [tetrakis(dimethylamido)hafnium] on a layer of hexyne [3-hexyne] on each surface", "what_changes": "the surface"}, {"series": "Selective deposition: each precursor on a layer of hexyne [3-hexyne] on amorphous Ta₂O₅ with 4.7 OH per nm²", "what_changes": "the precursor"}, {"series": "Selective deposition: Hf(NMe₂)₄ [tetrakis(dimethylamido)hafnium] on a layer of each inhibitor on amorphous Ta₂O₅ with 4.7 OH per nm²", "what_changes": "the inhibitor"}], "method": {"slab": "The slab was cut from a glass that the learned potential PET-MAD-S 1.6 quenched from the melt, and that r²SCAN+rVV10 relaxed to zero stress. Its lower part is held, and carries three split water molecules. That potential placed the water, and annealed the slab, and r²SCAN+rVV10 then chose among several forms. Learned potentials proposed the layer's packing. For this record DFT relaxed all but the 49 held atoms of the slab's 166 (Ta₂₄C₂₄H₅₂O₆₆), in a periodic cell of 11.13 by 11.42 Å at 92° (1.27 nm²) that is 35 Å high. Those atoms and that height are the full layer's.", "dft": "Plane-wave PAW DFT, with a cutoff of 540 eV (around which the plane waves fade out), the Γ point alone, Gaussian smearing of 0.01 eV and a dipole correction. Each gas is one molecule in a box, at the same cutoff. Structures were converged on r²SCAN+rVV10's own forces, to 0.05 eV/Å, or at worst 0.1, unless a doubt says otherwise, by our optimiser, in which a learned potential only chooses the next point. Each energy is then a single point with a search for lower electronic states, magnetic ones included. The values in HSE06-D3(BJ), optB88-vdW, rev-vdW-DF2 and ωB97M-V are such single points on r²SCAN+rVV10's structures, and not those methods' own minima or saddles.", "search": "The structures were proposed by the potential PET-MAD (PET-MAD-S 1.6, learned from r²SCAN without spin), with D3(BJ) added. For binding, the whole precursor was dropped on the layer from up to 28 starts, and the lowest were briefly annealed with the layer. A reaction's own start counts as bound too, unless the potential's way in to it has a hump that would hinder it. A lower start behind such a hump is noted, or listed as a reaction if it binds by over 1.8 eV. Each search's energies count from the lowest, in DFT, of a few forms of the layer alone, among them any lower one that it had itself made. These reactions were searched, unless a note says otherwise: the sort that is fastest on the clean face and up to two others, at the roomiest places that the layer leaves, and the likeliest of a few sorts of attack on the inhibitor. For each, the precursor was lowered into the layer from up to 28 starts, held with its bonds half made, and annealed. The lowest structures were climbed to saddles, or scanned along those bonds. Where the top was low, the precursor was also drawn back out by stages, to look for a higher point on its way in. DFT then converged the best path's top and its products, but didn't follow the path between them. A saddle has a negative curvature in DFT along the reacting bonds, and may have soft unstable motions besides. Where none was reached, the top is a structure that springs held, without the springs' energy, which can lie above or below the true saddle. Where the way in has a top too, the values are for the one whose free energy at 500 K is estimated to be higher, and each rate takes whichever is higher by its own method and temperature. A second learned potential also annealed some of the best structures, and its structure is used where DFT found that clearly lower. A lower pose or path, or another reaction altogether, may exist.", "warnings": "The optimiser's points go through the program's interface for dynamics, which can warn of a trajectory's energy whenever the search jumps to an unrelated structure. A real change of electronic state at a given structure shows against its single point, and is then listed as a doubt.", "states": "All of these are r²SCAN+rVV10's, unless a key names another method. An atom's number is its place in the cell, and a bonded neighbour is any atom within about 1.3 times the sum of the covalent radii, which at a saddle can be a mere contact. Energies count from the surface before the step, with any arriving gas far away. A slab's gap and edges are those of the whole thin slab at its k-points, surface states and underside included, so they aren't the material's own. The dipole is the whole cell's, and is positive where its positive end is on top. The room above a site is the mean distance to the inhibitors' nearest heavy atom from points 1.5, 3 and 4.5 Å above it, each counted up to 6 Å. Positions are those of the precursor and the atoms that hold it, with the vacuum along +z.", "rates": "Rates are by transition-state theory, from each named method's energies on r²SCAN+rVV10's structures, with a value for each temperature. The spread is the range of the methods' logarithms. rev-vdW-DF2 and optB88-vdW are close kin, so their agreement shows little. Gases are ideal, with their translation, rigid rotation, symmetry number and spin. Calculated vibrations are r²SCAN+rVV10's harmonic ones, of the whole molecule and of the surface's light atoms that it engages. A small imaginary one counts as real, and any under 50 cm⁻¹ is raised to that. Estimated vibrations come from a rule of ours, which turns a gas's rigid motions into soft vibrations and is fitted to calculated ones, so their prefactors are only typical ones. On 919 calculated states, most of them outside that fit, it misses the free energy's thermal part by 12% on average (about 13-fold in a rate at 280 °C), and by far more with bulky ligands, so it's shifted to match a like calculated state where there is one. For a bulky precursor that is bonded or reacting on an insulator's layer, that shift instead comes from fits of ours to how tightly its structure is held, made on about 4,000 calculated states. With each face left out in turn, they miss those states' thermal part by 5% on average (about threefold in a rate at 250 °C). They're less sure in the most crowded states, and at a top that is no saddle. Every site is taken to cover 0.2 nm², to match the calculated one, to ignore its neighbours and to trap each molecule that strikes it while it's empty. Desorption follows from that by detailed balance. “At once” marks a constant over kT/h, about 10¹³ s⁻¹, where this theory fails and no spread is given. A reaction's rate is how fast an unreacted site is converted for good, if that were its only reaction. A product can fall back until its by-product leaves, or until a further step uses it up, which is assumed to take a second. Only the time that a site spends unreacted is counted, so a rate can exceed that step's. A reaction with no barrier, whose product lies below the bound molecule, is taken straight from the gas, with no wait as that molecule, so its rate is an upper limit. The rate includes the wait for a molecule, so it can't exceed the collisions, and methods that all reach that limit may still differ on the barrier. Tunnelling, other conformers and a weakly bound molecule's free gliding are left out, so the spread isn't the whole error. These are single steps on an ideal face, and not rates of growth."}, "known_errors": ["This method's transition states missed our check against measurements: r²SCAN+rVV10 put 18 of 19, mostly of small molecules on silicon and metals, lower against the gas than experiments do, and was off by 0.38 eV on average (76% of their mean size, or 3.7 decades in a rate at 250 °C), and rev-vdW-DF2 by 0.30 eV (59%). A second check judged r²SCAN+rVV10's mean errors by pass marks that we fixed beforehand. Its measurements are mostly of small molecules, and its desorptions mostly of weakly bound ones, near 200 K. The 55 free-energy barriers to desorption from metals were 22% off, mostly too high, which passes, but is no better than guessing one value for all (rev-vdW-DF2 was 30% off, mostly too low, and misses). Without Au and Ag r²SCAN+rVV10's error is 32%, which would miss. The 31 on bare oxides and graphite were 18% off, which passes (rev-vdW-DF2 was 29% off, and misses). The 20 prefactors of desorption were 1.5 decades off, mostly too high, which only just passes, but is no better than guessing one value for all. The 16 free-energy barriers to a first reaction on metals were 26% off, mostly too low, which misses (rev-vdW-DF2 was 26% off, mostly too low, and misses). The 14 free-energy barriers to a layer's decomposition on metals were 51% off, mostly too high, which misses, and is no better than guessing one value for all (rev-vdW-DF2 was 50% off, and misses). The worst was four times too high, in a perfect layer that left its fragments no free site, and 3 more layers gave no value. The 10 chances that a precursor reacts at a collision were 4.2 decades off, too high in 8, which misses, and is no better than guessing one value for all (rev-vdW-DF2 was 4.0 decades off, too high in 8, and misses). About half of those references are our estimates from the dose that saturates a face, whereas the calculation is for its best site. The 12 chances that H₂ or CH₄ reacts at a collision with a metal were 1.6 decades off, too high in 12, which passes (rev-vdW-DF2 was 1.0 decades off, too high in 10, and passes). The 43 full layers' densities were 27% off, which misses. On metals the outcome was right for 42 of 43 molecules that react on heating, and 18 of 27 that leave whole, which misses. Another 5 of its slowest cases hadn't ended. No rate was checked for a precursor of Mo, Ru or Hf, on a native oxide, or for any precursor on a layer.", "The layer is one packing in a small periodic cell, on an ideal slab, and a missing molecule repeats in every cell. A real layer has a range of gaps, and boundaries and dirt, and can spread aside to make room. A co-reactant can also change it, as by hydrolysing a silane's remaining ligands. So these numbers don't say whether a real film grows. No barrier in a layer has been checked against a measurement.", "Forty cases on layers were searched again, from another seed and with twice the effort. In r²SCAN+rVV10, 76 bound states moved by 0.06 eV on average (5% of the binding), and three were lower by 0.2 to 0.9 eV. 126 reactions' tops moved by 0.15 eV (13% of their mean distance from the gas's level): 12 were lower by 0.2 to 1.3 eV, and 14 higher by 0.2 to 1.0. So the fastest rate at 250 °C moved over a hundredfold on 17 of 75 faces. Both searches share their potentials and their rules for sites, and can miss the same path.", "Outside the rates, energies are electronic ones, extrapolated to no smearing, with no zero-point, thermal or entropy terms and no spin–orbit coupling. They hold for this slab and coverage, and the slab's size wasn't varied for this case.", "These are calculated steps on ideal slabs, and no forecast of whether or where a film grows, even where the methods agree. A rule that we built on such steps called 22 of 50 published cases of selective deposition rightly (44%), where always saying “no selectivity” gets 25.", "The Ta₂O₅ slab isn't in its lowest form. The values here count from the slab as it was prepared, unless they say otherwise."], "doubts": ["This is one patch of 1.3 nm² of one glass, whose sites differ from each other and from other patches'."], "on_the_full_layer": {"the_layer_alone": {"room_above_the_roomiest_site_Å": 2.7, "gap_eV": {"r²SCAN+rVV10": 2.2, "HSE06-D3(BJ)": 2.99}, "band_edges_from_the_vacuum_eV": {"r²SCAN+rVV10": {"highest_filled": -4.74, "lowest_empty": -2.55}, "HSE06-D3(BJ)": {"highest_filled": -5.24, "lowest_empty": -2.24}}, "dipole_e_Å": 0.6}, "binding": {"value": {"quantity": "adsorption energy of the whole precursor, which is negative where it binds", "eV": {"r²SCAN+rVV10": -0.79, "HSE06-D3(BJ)": -0.74, "optB88-vdW": -1.03, "rev-vdW-DF2": -0.66}, "agreement": "The slab's 4 methods with dispersion agree on the sign, and span 0.37 eV, or 47% of r²SCAN+rVV10's value."}, "held_by": "no bond or hydrogen bond, going by distances", "shortest_distances_Å": {"its H to an inhibitor's H": 2.32}, "height_of_its_Hf_above_the_undisturbed_layer's_highest_heavy_atom_Å": 1.9, "bader_charge_of_the_bound_molecule_e": 0.02}, "reactions": [{"sort": "exchange of its NMe₂ with the face's O–H", "equation": "O–H* + Hf(NMe₂)₄ → O–Hf(NMe₂)₃* + HNMe₂"}, {"sort": "an attack across the C–O bond that anchors the inhibitor", "equation": "O–[C₆H₁₁]* + Hf(NMe₂)₄ → O–Hf(NMe₂)₃* + [C₆H₁₁]NMe₂"}], "not_searched": ["The layer leaves no site for a reaction in which the face's O–H bond parts.", "The clean face's reaction Hf(NMe₂)₄ → Hf(NMe₂)₃* + NMe₂* wasn't searched here."], "rates": {"celsius": [150, 250, 350], "gas_pressure_Pa": 10, "log10_collisions_with_a_site_per_second": [4.1, 4.1, 4.0], "the_whole_molecule": {"vibrations": "estimated", "entropy_of_adsorption_J_per_mol_K_at_250_C_and_1_bar": -215, "desorption": {"log10_prefactor_per_second_at_250_C": 19.1, "arrhenius_activation_energy_eV_at_250_C": {"r²SCAN+rVV10": 0.67, "optB88-vdW": 0.92, "HSE06-D3(BJ)": 0.63}, "log10_rate_constant_per_second": {"r²SCAN+rVV10": [11.1, 12.6, "at once"], "rev-vdW-DF2": [12.5, "at once", "at once"], "optB88-vdW": [8.2, 10.3, 11.7], "HSE06-D3(BJ)": [11.6, 13.0, "at once"], "spread": [4.3, null, null]}}, "log10_share_of_sites_taken_if_it_did_not_react": {"r²SCAN+rVV10": [-6.9, -8.5, -9.6], "rev-vdW-DF2": [-8.4, -9.7, -10.6], "optB88-vdW": [-4.0, -6.2, -7.6], "HSE06-D3(BJ)": [-7.4, -8.9, -9.9], "spread": [4.4, 3.5, 3.0]}}, "reactions": [{"equation": "O–H* + Hf(NMe₂)₄ → O–Hf(NMe₂)₃* + HNMe₂"}, {"equation": "O–[C₆H₁₁]* + Hf(NMe₂)₄ → O–Hf(NMe₂)₃* + [C₆H₁₁]NMe₂, where the inhibitor's group is in square brackets", "note": "Its energy rises all the way to its products, with no transition state.", "vibrations": "estimated", "log10_rate_per_site_per_second_if_it_were_the_only_reaction": {"r²SCAN+rVV10": [-15.5, -13.3, -11.8], "rev-vdW-DF2": [-17.2, -14.7, -13.0], "optB88-vdW": [-12.3, -10.7, -9.6], "HSE06-D3(BJ)": [-18.5, -15.7, -13.8], "spread": [6.2, 5.0, 4.2]}}]}}, "on_the_layer_with_one_molecule_missing": {"the_layer_alone": {"room_above_the_roomiest_site_Å": 4.0, "gap_eV": {"r²SCAN+rVV10": 2.17, "HSE06-D3(BJ)": 2.95}, "band_edges_from_the_vacuum_eV": {"r²SCAN+rVV10": {"highest_filled": -4.79, "lowest_empty": -2.62}, "HSE06-D3(BJ)": {"highest_filled": -5.27, "lowest_empty": -2.32}}, "dipole_e_Å": 0.56}, "binding": {"value": {"quantity": "adsorption energy of the whole precursor, which is negative where it binds", "eV": {"r²SCAN+rVV10": -0.89, "HSE06-D3(BJ)": -0.94, "optB88-vdW": -1.15, "rev-vdW-DF2": -0.77, "ωB97M-V": -0.98}, "agreement": "The slab's 5 methods with dispersion agree on the sign, and span 0.38 eV, or 43% of r²SCAN+rVV10's value."}, "held_by": "no bond or hydrogen bond, going by distances", "shortest_distances_Å": {"its Hf to an inhibitor's H": 3.25}, "height_of_its_Hf_above_the_undisturbed_layer's_highest_heavy_atom_Å": 0.8, "bader_charge_of_the_bound_molecule_e": 0.03}, "reactions": [{"sort": "exchange of its NMe₂ with the face's O–H", "equation": "O–H* + Hf(NMe₂)₄ → O–Hf(NMe₂)₃* + HNMe₂"}, {"sort": "a reaction in which the face's O–H bond parts", "equation": "Hf(NMe₂)₄ → HfC₈H₂₄N₄(H₂)*, with what it took from the face in brackets", "outcome": "DFT converged a saddle. On the way in between the inhibitors, the potential found no hump that lay above both its own top of the reaction and a level 1.1 eV under the gas.", "doubts": ["Some of these results are doubtful; see the notes after them."], "values": [{"quantity": "energy of the saddle, from the layer and the gas apart", "eV": {"r²SCAN+rVV10": -0.71, "HSE06-D3(BJ)": -0.52, "optB88-vdW": -0.84, "rev-vdW-DF2": -0.37, "ωB97M-V": -0.74}, "agreement": "The slab's 5 methods with dispersion agree on the sign, and span 0.47 eV, or 66% of r²SCAN+rVV10's value."}, {"quantity": "barrier, from the bound precursor to the saddle", "eV": {"r²SCAN+rVV10": 0.18, "HSE06-D3(BJ)": 0.42, "optB88-vdW": 0.31, "rev-vdW-DF2": 0.4, "ωB97M-V": 0.24}, "agreement": "The slab's 5 methods with dispersion span 0.24 eV, or 133% of r²SCAN+rVV10's value."}, {"quantity": "reaction energy with all the products on the surface, from the layer and the gas apart", "eV": {"r²SCAN+rVV10": -2.87, "HSE06-D3(BJ)": -2.74, "optB88-vdW": -3.09, "rev-vdW-DF2": -2.48, "ωB97M-V": -3.2}, "agreement": "The slab's 5 methods with dispersion agree on the sign, and span 0.72 eV, or 25% of r²SCAN+rVV10's value."}], "states": [{"state": "the reaction's top", "energy_eV": -0.71, "lengths_Å": {"N153–H99": 1.31, "N171–H97": 1.07, "O84–H99": 1.25, "O82–H97": 1.56}, "height_of_its_Hf_above_the_undisturbed_layer's_highest_heavy_atom_Å": -1.2, "bonded_neighbours_Å": {"O84": "H99 1.25, Ta77 2.03, Ta83 2.09", "H97": "N171 1.07", "H99": "O84 1.25, N153 1.31", "N153": "H99 1.31, C154 1.47, C152 1.48, Hf151 2.14", "N171": "H97 1.07, C172 1.48, C170 1.48, Hf151 2.19"}, "bader_charges_e": {"O84": -1.28, "H97": 0.52, "H99": 0.58, "N153": -1.18, "N171": -1.23}, "gap_eV": {"r²SCAN+rVV10": 2.37, "HSE06-D3(BJ)": 3.2}, "dipole_e_Å": 1.43}, {"state": "the products on the surface", "energy_eV": -2.87, "lengths_Å": {"N153–H99": 1.03, "N171–H97": 1.02, "O84–H99": 3.24, "O82–H97": 2.66}, "height_of_its_Hf_above_the_undisturbed_layer's_highest_heavy_atom_Å": -1.8, "bonded_neighbours_Å": {"O84": "Ta77 1.91, Ta83 1.96", "H97": "N171 1.02", "H99": "N153 1.03", "N153": "H99 1.03, C152 1.48, C154 1.48, Hf151 2.31", "N171": "H97 1.02, C172 1.48, C170 1.48, Hf151 2.38"}, "bader_charges_e": {"O84": -1.22, "H97": 0.39, "H99": 0.43, "N153": -1.15, "N171": -1.13}, "gap_eV": {"r²SCAN+rVV10": 2.45, "HSE06-D3(BJ)": 3.28}, "dipole_e_Å": 1.38}], "notes_on_the_results": {"doubts": ["Its saddle wasn't followed down to the reactants and the products."]}}, {"sort": "an attack across the C–O bond that anchors the inhibitor", "equation": "O–[C₆H₁₁]* + Hf(NMe₂)₄ → O–Hf(NMe₂)₃* + [C₆H₁₁]NMe₂", "outcome": "DFT converged a saddle. On the way in between the inhibitors, the potential found no hump that lay above both its own top of the reaction and a level 1.1 eV under the gas.", "doubts": ["Some of these results are doubtful; see the notes after them."], "values": [{"quantity": "energy of the saddle, from the layer and the gas apart", "eV": {"r²SCAN+rVV10": 0.61, "HSE06-D3(BJ)": 1.01, "optB88-vdW": 0.47, "rev-vdW-DF2": 0.91, "ωB97M-V": 0.69}, "agreement": "The slab's 5 methods with dispersion agree on the sign, and span 0.54 eV, or 89% of r²SCAN+rVV10's value."}, {"quantity": "barrier, from the bound precursor to the saddle", "eV": {"r²SCAN+rVV10": 1.5, "HSE06-D3(BJ)": 1.95, "optB88-vdW": 1.62, "rev-vdW-DF2": 1.68, "ωB97M-V": 1.67}, "agreement": "The slab's 5 methods with dispersion span 0.45 eV, or 30% of r²SCAN+rVV10's value."}, {"quantity": "reaction energy with all the products on the surface, from the layer and the gas apart", "eV": {"r²SCAN+rVV10": -1.67, "HSE06-D3(BJ)": -1.43, "optB88-vdW": -1.79, "rev-vdW-DF2": -1.29, "ωB97M-V": -1.97}, "agreement": "The slab's 5 methods with dispersion agree on the sign, and span 0.68 eV, or 41% of r²SCAN+rVV10's value."}, {"quantity": "reaction energy with its last product in the gas, from the layer and the gas apart", "eV": {"r²SCAN+rVV10": -1.04, "HSE06-D3(BJ)": -1.04, "optB88-vdW": -1.03, "rev-vdW-DF2": -0.91, "ωB97M-V": -1.14}, "agreement": "The slab's 5 methods with dispersion agree on the sign, and span 0.23 eV, or 22% of r²SCAN+rVV10's value."}], "states": [{"state": "the reaction's top", "energy_eV": 0.61, "lengths_Å": {"C138–N153": 2.21, "Hf151–O94": 2.41, "C138–O94": 1.39, "Hf151–N153": 2.19}, "height_of_its_Hf_above_the_undisturbed_layer's_highest_heavy_atom_Å": -0.8, "bonded_neighbours_Å": {"O94": "C138 1.39, Ta77 2.10, Hf151 2.41", "C138": "O94 1.39, C137 1.41, C139 1.50, Hf151 2.71", "Hf151": "N162 2.02, N171 2.03, N180 2.15, N153 2.19, O94 2.41, C138 2.71, C137 2.86", "N153": "C154 1.45, C152 1.45, Hf151 2.19"}, "bader_charges_e": {"O94": -1.26, "C138": 0.55, "Hf151": 2.48, "N153": -1.16}, "gap_eV": {"r²SCAN+rVV10": 1.88, "HSE06-D3(BJ)": 2.65}, "dipole_e_Å": 0.56}, {"state": "the products on the surface", "energy_eV": -1.67, "lengths_Å": {"C138–N153": 1.45, "Hf151–O94": 2.1, "C138–O94": 3.06, "Hf151–N153": 2.45}, "height_of_its_Hf_above_the_undisturbed_layer's_highest_heavy_atom_Å": -1.1, "bonded_neighbours_Å": {"O94": "Ta77 1.87, Hf151 2.10", "C138": "C137 1.35, C139 1.51, N153 1.45, Hf151 2.82", "Hf151": "N162 2.01, N180 2.08, N171 2.11, N153 2.45, O94 2.10, C138 2.82", "N153": "C138 1.45, C152 1.48, C154 1.48, Hf151 2.45"}, "bader_charges_e": {"O94": -1.24, "C138": 0.19, "Hf151": 2.48, "N153": -1.13}, "gap_eV": {"r²SCAN+rVV10": 2.19, "HSE06-D3(BJ)": 2.97}, "dipole_e_Å": 0.88}, {"state": "the surface without what leaves", "energy_eV": -1.04, "lengths_Å": {"Hf151–O94": 1.96}, "height_of_its_Hf_above_the_undisturbed_layer's_highest_heavy_atom_Å": -1.4, "bonded_neighbours_Å": {"O94": "Ta77 1.90, Hf151 1.96", "Hf151": "O94 1.96, N171 2.01, N162 2.02, N180 2.07"}, "bader_charges_e": {"O94": -1.24, "Hf151": 2.45}, "gap_eV": {"r²SCAN+rVV10": 2.14, "HSE06-D3(BJ)": 2.91}, "dipole_e_Å": 0.63}], "notes_on_the_results": {"doubts": ["Its saddle wasn't followed down to the reactants and the products."]}}, {"sort": "the reaction of a pose as DFT relaxed it", "equation": "Hf(NMe₂)₄ → its products* (H–N formed)", "outcome": "A pose that the learned potential had reached from the gas, with springs keeping the precursor whole, reacted as DFT relaxed it. No barrier before that pose was searched for.", "values": [{"quantity": "reaction energy with all the products on the surface, from the layer and the gas apart", "eV": {"r²SCAN+rVV10": -2.57, "HSE06-D3(BJ)": -2.53, "optB88-vdW": -2.72, "rev-vdW-DF2": -2.18, "ωB97M-V": -2.82}, "agreement": "The slab's 5 methods with dispersion agree on the sign, and span 0.64 eV, or 25% of r²SCAN+rVV10's value."}], "states": [{"state": "the products on the surface", "energy_eV": -2.57, "height_of_its_Hf_above_the_undisturbed_layer's_highest_heavy_atom_Å": -1.4, "other_changes_among_the_surface's_own_bonds": "O82–H97 parted", "bonded_neighbours_Å": {"Hf151": "N180 2.01, N153 2.02, N171 2.08, N162 2.42, O82 2.15"}, "bader_charges_e": {"Hf151": 2.48}, "gap_eV": {"r²SCAN+rVV10": 2.19, "HSE06-D3(BJ)": 3.06}, "dipole_e_Å": 0.75}]}], "not_searched": ["The clean face's reaction Hf(NMe₂)₄ → Hf(NMe₂)₃* + NMe₂* wasn't searched here."], "rates": {"celsius": [150, 250, 350], "gas_pressure_Pa": 10, "log10_collisions_with_a_site_per_second": [4.1, 4.1, 4.0], "the_whole_molecule": {"vibrations": "estimated", "entropy_of_adsorption_J_per_mol_K_at_250_C_and_1_bar": -215, "desorption": {"log10_prefactor_per_second_at_250_C": 19.1, "arrhenius_activation_energy_eV_at_250_C": {"r²SCAN+rVV10": 0.78, "rev-vdW-DF2": 0.66, "optB88-vdW": 1.04, "HSE06-D3(BJ)": 0.82, "ωB97M-V": 0.87}, "log10_rate_constant_per_second": {"r²SCAN+rVV10": [9.8, 11.6, 12.8], "rev-vdW-DF2": [11.2, 12.7, "at once"], "optB88-vdW": [6.7, 9.1, 10.7], "HSE06-D3(BJ)": [9.3, 11.2, 12.4], "ωB97M-V": [8.7, 10.7, 12.1], "spread": [4.5, 3.6, null]}}, "log10_share_of_sites_taken_if_it_did_not_react": {"r²SCAN+rVV10": [-5.7, -7.5, -8.8], "rev-vdW-DF2": [-7.1, -8.7, -9.7], "optB88-vdW": [-2.6, -5.0, -6.6], "HSE06-D3(BJ)": [-5.1, -7.1, -8.4], "ωB97M-V": [-4.6, -6.6, -8.0], "spread": [4.5, 3.7, 3.1]}}, "reactions": [{"equation": "O–H* + Hf(NMe₂)₄ → O–Hf(NMe₂)₃* + HNMe₂"}, {"equation": "Hf(NMe₂)₄ → HfC₈H₂₄N₄(H₂)*, with what it took from the face in brackets", "vibrations": "calculated and estimated", "over_its_transition_state_from_the_bound_molecule": {"log10_prefactor_per_second_at_250_C": 8.1, "log10_rate_constant_per_second": {"r²SCAN+rVV10": [6.2, 6.6, 6.8], "rev-vdW-DF2": [3.5, 4.4, 5.0], "optB88-vdW": [4.6, 5.3, 5.7], "HSE06-D3(BJ)": [3.4, 4.3, 4.9], "ωB97M-V": [5.5, 6.0, 6.4], "spread": [2.8, 2.3, 1.9]}}, "log10_rate_per_site_per_second_if_it_were_the_only_reaction": {"r²SCAN+rVV10": [0.5, -1.0, -2.0], "rev-vdW-DF2": [-3.5, -4.2, -4.7], "optB88-vdW": [2.1, 0.3, -0.9], "HSE06-D3(BJ)": [-1.7, -2.8, -3.5], "ωB97M-V": [0.9, -0.6, -1.7], "spread": [5.6, 4.5, 3.8]}}, {"equation": "O–[C₆H₁₁]* + Hf(NMe₂)₄ → O–Hf(NMe₂)₃* + [C₆H₁₁]NMe₂, where the inhibitor's group is in square brackets", "vibrations": "estimated", "over_its_transition_state_from_the_bound_molecule": {"log10_prefactor_per_second_at_250_C": 8.8, "log10_rate_constant_per_second": {"r²SCAN+rVV10": [-8.3, -5.0, -2.8], "rev-vdW-DF2": [-10.4, -6.8, -4.3], "optB88-vdW": [-9.7, -6.2, -3.8], "HSE06-D3(BJ)": [-13.6, -9.3, -6.4], "ωB97M-V": [-10.3, -6.6, -4.2], "spread": [5.3, 4.3, 3.6]}}, "log10_rate_per_site_per_second_if_it_were_the_only_reaction": {"r²SCAN+rVV10": [-14.0, -12.6, -11.6], "rev-vdW-DF2": [-17.5, -15.4, -14.0], "optB88-vdW": [-12.3, -11.2, -10.4], "HSE06-D3(BJ)": [-18.7, -16.4, -14.8], "ωB97M-V": [-14.9, -13.3, -12.2], "spread": [6.4, 5.2, 4.4]}}, {"equation": "Hf(NMe₂)₄ → its products* (H–N formed)", "note": "No barrier was found on the path to its product. By r²SCAN+rVV10 at 350 °C its product mostly falls back, so its rate rests on the assumed further step, and would be higher if that is quicker.", "vibrations": "estimated", "log10_rate_of_first_reaching_its_product_per_site_per_second": {"r²SCAN+rVV10": [4.1, 4.1, 4.0], "rev-vdW-DF2": [4.1, 4.1, 4.0], "optB88-vdW": [4.1, 4.1, 4.0], "HSE06-D3(BJ)": [4.1, 4.1, 4.0], "ωB97M-V": [4.1, 4.1, 4.0], "spread": [0.0, 0.0, 0.0]}, "log10_rate_per_site_per_second_if_it_were_the_only_reaction": {"r²SCAN+rVV10": [4.1, 3.9, 0.7], "rev-vdW-DF2": [4.1, 0.7, -2.5], "optB88-vdW": [4.1, 4.1, 1.9], "HSE06-D3(BJ)": [4.1, 3.8, 0.3], "ωB97M-V": [4.1, 4.1, 2.7], "spread": [0.0, 3.4, 5.2]}}]}}, "run_times": ["annealing of the layer with the learned potential PET-MAD and D3(BJ), 2 runs (150 to 166 atoms): 351 to 635 s each on 16 vCPUs (Intel Xeon).", "search for the precursor's poses on the layer with the learned potential PET-MAD and D3(BJ), 2 runs (187 to 203 atoms): 921 to 1,109 s each on 16 vCPUs (Intel Xeon).", "search for the precursor's reaction in the layer with the learned potential PET-MAD and D3(BJ), 5 runs (187 to 203 atoms): 3,001 to 4,577 s each on 16 vCPUs (Intel Xeon).", "r²SCAN+rVV10 relaxation of a molecule in the DFT code, with the learned potential PET-MAD choosing the steps (37 atoms): 101 s on 16 vCPUs (AMD EPYC).", "r²SCAN+rVV10 single point of a molecule in the DFT code, with a search for lower electronic states (37 atoms): 54 s on 16 vCPUs (AMD EPYC).", "r²SCAN+rVV10 relaxation, with the learned potential PET-MAD choosing the steps, 27 runs (150 to 203 atoms): 30 to 628 s each on 16 vCPUs (AMD EPYC, Intel Xeon).", "anneals by molecular dynamics, and relaxations with a learned potential, and not DFT, 7 runs (187 to 203 atoms): 117 to 170 s each on one shared H100.", "r²SCAN+rVV10 single point, with a search for lower electronic states, 19 runs (150 to 203 atoms): 220 to 852 s each on 16 vCPUs (AMD EPYC, Intel Xeon).", "r²SCAN+rVV10 search for a saddle in the DFT code, with the learned potential PET-MAD choosing the steps, 10 runs (187 to 203 atoms): 110 to 1,139 s each on 16 vCPUs (AMD EPYC, Intel Xeon).", "r²SCAN+rVV10 relaxation of a molecule in the DFT code, with the learned potential PET-MAD choosing the steps, 3 runs (10 to 26 atoms): 20 to 66 s each on 8 vCPUs (AMD EPYC).", "r²SCAN+rVV10 single point of a molecule in the DFT code, with a search for lower electronic states, 3 runs (10 to 26 atoms): 21 to 65 s each on 8 vCPUs (AMD EPYC).", "rev-vdW-DF2 single point, with a search for lower electronic states, 2 runs (150 to 166 atoms): 66 to 94 s each on 16 vCPUs (AMD EPYC).", "optB88-vdW single point, with a search for lower electronic states, 2 runs (150 to 166 atoms): 66 to 70 s each on 16 vCPUs (AMD EPYC).", "HSE06-D3(BJ) single point, with a search for lower electronic states, 2 runs (150 to 166 atoms): 626 to 791 s each on 16 vCPUs (AMD EPYC, Intel Xeon).", "rev-vdW-DF2 single point of a molecule in the DFT code, with a search for lower electronic states (37 atoms): 31 s on 16 vCPUs (AMD EPYC).", "optB88-vdW single point of a molecule in the DFT code, with a search for lower electronic states (37 atoms): 23 s on 16 vCPUs (AMD EPYC).", "HSE06-D3(BJ) single point of a molecule in the DFT code, with a search for lower electronic states (37 atoms): 22 s on one H200.", "rev-vdW-DF2 single point of a molecule in the DFT code, with a search for lower electronic states, 3 runs (10 to 26 atoms): 14 to 39 s each on 8 vCPUs (AMD EPYC).", "optB88-vdW single point of a molecule in the DFT code, with a search for lower electronic states, 3 runs (10 to 26 atoms): 15 to 39 s each on 8 vCPUs (AMD EPYC).", "HSE06-D3(BJ) single point of a molecule in the DFT code, with a search for lower electronic states (10 atoms): 18 s on 8 vCPUs (AMD EPYC).", "HSE06-D3(BJ) single point of a molecule in the DFT code, with a search for lower electronic states, 2 runs (26 atoms): 29 to 48 s each on 16 vCPUs (AMD EPYC).", "rev-vdW-DF2 single points on 7 structures in the DFT code, with a search for lower electronic states (203 atoms): 602 s on 16 vCPUs (AMD EPYC).", "optB88-vdW single points on 7 structures in the DFT code, with a search for lower electronic states (203 atoms): 801 s on 16 vCPUs (AMD EPYC).", "HSE06-D3(BJ) single points on 7 structures in the DFT code, with a search for lower electronic states (203 atoms): 5,163 s on 16 vCPUs (AMD EPYC).", "r²SCAN+rVV10 force constants by finite differences in the DFT code, 13 runs (37 to 203 atoms): 131 to 3,652 s each on 16 vCPUs (AMD EPYC, Intel Xeon).", "ωB97M-V single point, with a search for lower electronic states (150 atoms): 2,193 s on 16 vCPUs (AMD EPYC).", "ωB97M-V single point of a molecule in the DFT code, with a search for lower electronic states (37 atoms): 55 s on one H200.", "ωB97M-V single point of a molecule in the DFT code, with a search for lower electronic states (10 atoms): 42 s on 8 vCPUs (AMD EPYC).", "ωB97M-V single point of a molecule in the DFT code, with a search for lower electronic states (26 atoms): 71 s on 16 vCPUs (AMD EPYC).", "rev-vdW-DF2 single points on 10 structures in the DFT code, with a search for lower electronic states (187 atoms): 929 s on 16 vCPUs (AMD EPYC).", "optB88-vdW single points on 10 structures in the DFT code, with a search for lower electronic states (187 atoms): 714 s on 16 vCPUs (AMD EPYC).", "HSE06-D3(BJ) single points on 10 structures in the DFT code, with a search for lower electronic states (187 atoms): 7,079 s on 16 vCPUs (AMD EPYC).", "ωB97M-V single points on 10 structures in the DFT code, with a search for lower electronic states (187 atoms): 39,613 s on 16 vCPUs (Intel Xeon)."]}